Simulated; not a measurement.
{"formula": "BaCu2(AsO4)2", "space_group": "P-1", "property": "magnetic ground state among collinear orders", "method": {"name": "r²SCAN", "program": "dft", "known_error": "On insulators without a U in our tests, it told rightly whether a magnet has a net moment or is an antiferromagnet in 124 of 135, missed measured ordered moments by 0.4 μB on average, and gave an order to 9 of 22 that really have none. Its competing phases and elements may have used any of our builds. Put on one zero, their energies agreed within 0.13 meV per atom in nine of ten, but about one magnetic run in fifty ended in another state."}, "notes": ["The moments are spins alone, and a site's is that within a sphere whose radius is about 0.4 of its atom's shortest bond.", "A label such as O1 counts that element's sites, in the structure's order."], "caution": "Some of these results are doubtful; see the notes after them.", "structure": {"cell": {"a": 5.591, "b": 6.243, "c": 6.158, "alpha": 71.81, "beta": 88.14, "gamma": 70.81}, "sites": [["Ba", "1a", 0, 0, 0], ["Cu", "2i", 0.2259, 0.3322, 0.3179], ["As", "2i", 0.3252, 0.4206, 0.7797], ["O", "2i", 0.114, 0.7003, 0.7262], ["O", "2i", 0.2213, 0.2694, 0.638], ["O", "2i", 0.3301, 0.2432, 0.0549], ["O", "2i", 0.3737, 0.5867, 0.2657]], "relaxed_in": "r²SCAN", "starting_structure": "a calculated one from the Open Quantum Materials Database"}, "values": {"magnetic_order": "antiferromagnetic", "kind_of_order_is_decided_in_this_method": true, "net_moment_μB_per_formula_unit": 0.0, "site_moments_μB": {"Cu": [0.66, -0.66], "O1": [0.06, -0.06], "O2": [0.06, -0.06], "O3": [0.06, -0.06], "O4": [0.06, -0.06]}, "list_of_orders": [{"order": "the ground state's order (spins opposed in none of the Cu–Cu pairs at 3.86 Å, none at 4.23 Å, all at 4.26 Å and none at 5.14 Å)", "energy_meV_per_magnetic_atom": -12.1}, {"order": "spins opposed in none of the Cu–Cu pairs at 3.86 Å, all at 4.23 Å, all at 4.26 Å and none at 5.14 Å", "energy_meV_per_magnetic_atom": -11.9}, {"order": "spins opposed in all of the Cu–Cu pairs at 3.86 Å, none at 4.23 Å, none at 4.26 Å and none at 5.14 Å", "energy_meV_per_magnetic_atom": -11.0}, {"order": "spins opposed in all of the Cu–Cu pairs at 3.86 Å, all at 4.23 Å, none at 4.26 Å and none at 5.14 Å", "energy_meV_per_magnetic_atom": -10.9}, {"order": "parallel spins", "energy_meV_per_magnetic_atom": 0}]}, "ground_state": {"method": "r²SCAN", "program": "dft", "energy_above_hull_meV_per_atom": 33}, "notes_on_the_results": {"notes": ["By their coarse meshes of k-points, the list's energies can be several meV off.", "The crystal's relaxation moved far from the starting structure.", "Another structure of this formula, a measured one (COD 2002702) in space group P2_1/c, lies 22 meV per atom below the crystal.", "Spins are parallel out to 4.23 Å, and opposed in all of the Cu–Cu pairs at 4.26 Å and in none at 5.14 Å. The spins form (001) layers 2.1 to 3.7 Å apart, two up and two down.", "This is the lowest state found from 22 collinear starts. The list's distances and energies, per Cu, are from rougher runs with fewer k-points, on the structure relaxed from parallel spins. With the full k-points, and relaxed only where that promised a gain, this state lies 12.1 meV per Cu below parallel spins. Relaxing this order promised next to no gain, so its structure is the one to which the parallel start relaxed. The list leaves out further states, from −7.4 up.", "Without a U, the gap in r²SCAN of a compound with moments on an open d shell can be several times too narrow."]}}